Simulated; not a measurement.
{"formula": "LiYbPd2Sn4", "space_group": "Amm2", "property": "relaxed structure and formation energy", "method": {"name": "r²SCAN", "program": "dft", "known_error": "On alloys and other crystals with few anions or none in our tests, it missed measured formation enthalpies by 0.05 eV per atom and volumes by 1.5% on average. Its competing phases and elements may have used any of our builds. Put on one zero, their energies agreed within 0.13 meV per atom in nine of ten, but about one magnetic run in fifty ended in another state."}, "notes": ["A learned potential took the relaxation's first steps, and DFT finished it. No distortion of lower symmetry was looked for, except any that an order of spins or orbitals brings, so the crystal may be unstable against one.", "The values with spin–orbit coupling rest on a further run, with no atom moved. All the others leave it out.", "The hull is built from a list of measured and predicted phases of these elements, in the same method. Most of those were relaxed by a learned potential and then loosely by DFT, which in a few left the potential's cell as it was.", "In our tests the cohesive energies of 22 transition metals missed by 0.4 eV per atom on average, and a compound carries its elements' errors in proportion.", "The states at the Fermi level are averaged over about 0.1 eV.", "A label such as Pd1 counts that element's sites, in the structure's order.", "Our list of phases has no other structure of this formula, so none was compared.", "r²SCAN binds trivalent Yb too weakly, by about 0.6 eV for each Yb atom beyond its usual error, and divalent YbCl₂ by 0.4, in our tests against measurement. It also puts Yb's filled 4f levels too high, which narrows the gap of a compound of divalent Yb or closes it. r²SCAN puts grey tin, the reference for Sn, about 0.1 eV per atom too far below white tin, the metal (against the real difference in Mehl et al., arXiv:2010.07168). So a metal's formation energy can be about 0.1 eV too high for each Sn atom, as our fit to measured intermetallics also finds, with a wide scatter. That changes its energy above the hull only where elemental Sn is a competing phase."], "caution": "Some of these results are doubtful; see the notes after them.", "structure": {"cell": {"a": 7.35, "b": 4.397, "c": 10.814}, "sites": [["Li", "2a", 0, 0, 0], ["Yb", "2b", 0.5, 0, 0.1321], ["Pd", "2a", 0, 0, 0.2627], ["Pd", "2b", 0.5, 0, 0.8565], ["Sn", "4c", 0.2034, 0, 0.7018], ["Sn", "4c", 0.289, 0, 0.4249]], "relaxed_in": "r²SCAN", "before_relaxation": {"source": "a calculated one from the Open Quantum Materials Database", "space_group": "Amm2", "cell": {"a": 7.56, "b": 4.406, "c": 10.794}, "sites": [["Li", "2a", 0, 0, 0], ["Yb", "2b", 0.5, 0, 0.1371], ["Pd", "2a", 0, 0, 0.2717], ["Pd", "2b", 0.5, 0, 0.8616], ["Sn", "4c", 0.2022, 0, 0.7092], ["Sn", "4c", 0.2899, 0, 0.4301]]}}, "values": {"formation_energy_eV_per_atom": -0.562, "energy_above_hull_meV_per_atom": 21, "cohesive_energy_eV_per_atom": 3.67, "band_gap_eV": 0.0, "states_at_fermi_level_per_eV_per_atom": 0.43, "unenhanced_sommerfeld_coefficient_mJ_per_K2_per_mol_of_atoms": 1.02, "density_g_per_cm3": 8.25, "volume_Å3_per_atom": 21.84, "magnetic_order": "none", "formation_energy_with_spin_orbit_eV_per_atom": -0.558, "band_gap_with_spin_orbit_eV": 0.0, "states_at_fermi_level_with_spin_orbit_per_eV_per_atom": 0.82, "dimensions_of_bonding": 3, "is_polar": true, "nearest_neighbours_Å": {"Pd–Sn": 2.74, "Li–Pd": 2.84, "Yb–Pd": 2.98}, "neighbours": {"Li": "3 Pd (1 at 2.84 and 2 at 3.38 Å) and 10 Sn (4 at 3.16, 4 at 3.44 and 2 at 3.55 Å)", "Yb": "3 Pd (1 at 2.98 and 2 at 3.27 Å) and 10 Sn (4 at 3.19, 4 at 3.50 and 2 at 3.53 Å)", "Pd1": "6 Sn (4 at 2.74 and 2 at 2.76 Å) and 3 Li (1 at 2.84 and 2 at 3.38 Å)", "Pd2": "6 Sn (2 at 2.75 and 4 at 2.79 Å) and 3 Yb (1 at 2.98 and 2 at 3.27 Å)", "Sn1": "3 Pd (2 at 2.74 and 1 at 2.75 Å), 4 Sn (1 at 2.99, 1 at 3.06 and 2 at 3.32 Å), 2 Yb at 3.19 Å and 3 Li (2 at 3.44 and 1 at 3.55 Å)", "Sn2": "3 Pd (1 at 2.76 and 2 at 2.79 Å), 4 Sn (1 at 3.06, 1 at 3.10 and 2 at 3.32 Å), 2 Li at 3.16 Å and 3 Yb (2 at 3.50 and 1 at 3.53 Å)"}, "shortest_distances_of_other_pairs_Å": {"Li–Yb": 3.94}, "lowest_mixture_of_other_formulas": [{"formula": "Yb2Pd3Sn5", "space_group": "Pnma", "share_of_atoms": 0.625, "formation_energy_eV_per_atom": -0.683, "structure_is_from": "Alexandria"}, {"formula": "Li2PdSn2", "space_group": "I4_1/amd", "share_of_atoms": 0.312, "formation_energy_eV_per_atom": -0.5, "structure_is_from": "OQMD"}, {"formula": "Sn", "share_of_atoms": 0.062}], "energy_above_that_mixture_meV_per_atom": 21}, "notes_on_the_results": {"notes": ["The formation energy is relative to bcc Li, fcc Yb, fcc Pd (ferromagnetic in r²SCAN, unlike the real metal; the moments lower that metal by about 10 meV per Pd atom) and grey Sn.", "No lower state came from starting with parallel or opposed spins.", "Spin–orbit coupling's change in the states at the Fermi level is so large that it may come from a sharp peak in the density of states, and is then unreliable."]}, "run_times": {"relaxation_and_ground_state": ["The learned potential PET-MAD, first guess at the structure, which DFT may not use (8 atoms): 13 s on 4 vCPUs (AMD EPYC).", "r²SCAN single point, 5 runs (8 atoms): from 10 s (192 k-points, light settings) to 23 s (540 k-points) on 4 vCPUs (AMD EPYC), summing to 79 s.", "r²SCAN single point, 4 runs (16 atoms, 96 k-points, spin-polarised, light settings): 11 to 12 s each on 16 vCPUs (AMD EPYC), summing to 46 s.", "r²SCAN relaxation, 2 runs (8 atoms): 13 s (540 k-points, 6 steps) and 14 s (240 k-points, 7 steps) on 16 vCPUs (AMD EPYC).", "r²SCAN single point (8 atoms, 192 k-points, spin-polarised, light settings): 95 s on 4 vCPUs (AMD EPYC).", "r²SCAN single point with band energies (8 atoms, 300 k-points, bands at 244 k-points): 14 s on 16 vCPUs (AMD EPYC).", "r²SCAN single point with density of states (8 atoms, 108 k-points, 864-point k-mesh for the density of states): 20 s on 4 vCPUs (AMD EPYC).", "r²SCAN+SOC single point with density of states (8 atoms, 108 k-points, 864-point k-mesh for the density of states): 19 s on 16 vCPUs (AMD EPYC).", "Together these used 42 vCPU-minutes."]}}